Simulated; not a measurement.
{"formula": "Cu2MgSiSe2S2", "space_group": "Fmm2", "property": "quasiparticle band gap", "method": {"name": "G₀W₀ from r²SCAN with the DFT code's correction for the incomplete basis, without phonons or spin–orbit coupling, but for the values that name the coupling", "program": "The DFT code, with the basis correction from", "known_error": "In our tests on 40 compounds of Cu, G₀W₀ from r²SCAN with the basis correction and the self-energy's diagonal alone missed 26 measured band gaps by 0.3 eV on average (by 14% in the median) and by 0.8 at worst, and was too wide in 6 and too narrow in 20. It lay from 0.19 eV below to 0.78 eV above the 14 measured optical gaps, which excitons can lower, and differed from them by 7% in the median. Spin–orbit coupling was included in those tests."}, "notes": ["For the gap with spin–orbit coupling, each band edge is moved as the coupling moves it in r²SCAN.", "Excitons absorb light below this gap: by some tens of meV in a covalent semiconductor, by up to several tenths of an eV in an oxide, and by 1 to 4 eV where molecular ions or separate groups, such as NO₂⁻ or VO₄³⁻, hold them."], "structure": {"cell": {"a": 7.811, "b": 7.832, "c": 10.548}, "sites": [["Cu", "8b", 0.25, 0.25, 0], ["Mg", "4a", 0, 0, 0.2234], ["Si", "4a", 0, 0, 0.7328], ["Se", "8c", 0, 0.2318, 0.864], ["S", "8d", 0.2214, 0, 0.6101]], "relaxed_in": "r²SCAN", "starting_structure": "a calculated one from the Open Quantum Materials Database"}, "values": {"band_gap_eV": 2.61, "gap_type": "direct", "valence_top_at": "Γ", "conduction_bottom_at": "Γ", "least_direct_gap_eV": 2.61, "numerical_error_eV": 0.25, "quasiparticle_weight_at_valence_top": 0.72, "quasiparticle_weight_at_conduction_bottom": 0.79, "gap_between_the_same_states_in_r²SCAN_eV": 1.67, "gap_between_the_same_states_with_bare_exchange_eV": 10.5, "band_gap_with_spin_orbit_eV": 2.6, "least_direct_gap_with_spin_orbit_eV": 2.6}, "ground_state": {"method": "r²SCAN", "program": "dft", "energy_above_hull_meV_per_atom": 25, "band_gap_eV": 1.67, "magnetic_order": "none"}, "notes_on_the_results": {"notes": ["On 32 k-points, with the screening and the empty bands cut off at 100 eV, G₀W₀'s gap is an unconverged 2.15 eV between the final edge states. Extrapolating the mesh, from 16 and 32 points, changes that by +0.05 eV. The DFT code's own correction for the incomplete basis, taken from two further runs on that finer mesh, one without it and one with it and with the program's own choice of bands and screening cutoff, changes it by +0.40 eV. The numerical error is about ±0.25 eV, mostly from the basis. The basis's share of that error isn't measured for this crystal, but is taken as 40% of the correction, and at least 0.25 eV.", "The compact d levels of Cu converge very slowly with the basis in GW, so where they form a band edge, the gap rests on the DFT code's correction for that basis, and may be off by a few tenths of an eV.", "Spin–orbit coupling changes r²SCAN's gap by under 0.02 eV.", "As is usual, this G₀W₀ takes only the self-energy's diagonal, and linearises the quasiparticle equation. The weights Z are from the runs without the basis correction.", "The DFT code gives the quasiparticle levels and their correction for the basis, and our own scripts extrapolate them in k-points and interpolate them onto a denser mesh of k-points."]}, "run_times": {"this_property": ["G₀W₀@r²SCAN quasiparticle energies with their ground state, 2 runs (8 atoms, 414 bands, 100 eV screening cutoff): 19 s (16 k-points) and 30 s (32 k-points) on 4 vCPUs (AMD EPYC).", "r²SCAN single point with band energies (8 atoms, 4×4×4 k-mesh, bands at 9 k-points): 11 s on 4 vCPUs (AMD EPYC).", "G₀W₀@r²SCAN quasiparticle energies without the basis correction, with their ground state (8 atoms, 32 k-points, 414 bands, 100 eV screening cutoff): 30 s on 4 vCPUs (Intel Xeon).", "G₀W₀@r²SCAN quasiparticle energies with the basis correction, with their ground state (8 atoms, 32 k-points, 269 bands, 101 eV screening cutoff): 27 s on 4 vCPUs (Intel Xeon).", "r²SCAN+SOC single point with band energies (8 atoms, 4×4×4 k-mesh, with a search for the band edges over many further k-points): 10 s on 16 vCPUs (AMD EPYC).", "Together these used 10 vCPU-minutes."]}}